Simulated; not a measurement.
{"formula": "TlMnTc2O8", "space_group": "C2/m", "property": "magnetic ground state among collinear orders", "method": {"name": "r²SCAN", "program": "dft", "known_error": "On oxides and halides that come out as metals without a U in our tests, it told rightly whether a magnet has a net moment or is an antiferromagnet in 25 of 44, and gave moments to 32 of 38 that have no magnetic order. Its competing phases and elements may have used any of our builds. Put on one zero, their energies agreed within 0.13 meV per atom in nine of ten, but about one magnetic run in fifty ended in another state."}, "notes": ["The moments are spins alone, and a site's is that within a sphere whose radius is about 0.4 of its atom's shortest bond.", "The values with spin–orbit coupling rest on a further run, with no atom moved and the spins started along c. All the others leave it out.", "Without a U, r²SCAN can turn an insulating oxide or halide with moments into a metal.", "r²SCAN can give a metal moments that are too large, or that the real one lacks, and can choose the wrong order."], "caution": "Some of these results are doubtful; see the notes after them.", "structure": {"cell": {"a": 8.932, "b": 5.858, "c": 7.899, "beta": 95.48}, "sites": [["Tl", "2a", 0, 0, 0], ["Mn", "2c", 0, 0, 0.5], ["Tc", "4i", 0.3769, 0, 0.7127], ["O", "4i", 0.2259, 0, 0.5559], ["O", "4i", 0.3129, 0, 0.9112], ["O", "8j", 0.0163, 0.2526, 0.313]], "relaxed_in": "r²SCAN", "starting_structure": "a calculated one from the Alexandria database"}, "values": {"magnetic_order": "ferromagnetic", "kind_of_order_is_decided_in_this_method": true, "net_moment_μB_per_formula_unit": 4.0, "magnetisation_T": 0.23, "site_moments_μB": {"Mn": 3.84, "Tc": -0.11}, "spin_polarisation_at_fermi_level_percent": -100, "whole_band_gap_of_the_insulating_spin_eV": 1.1, "with_spin_orbit": {"sizes_of_spin_moments_μB": {"Mn": 3.84}, "net_spin_moment_μB_per_formula_unit": 4.0}, "without_it_on_the_same_k_points": {"sizes_of_spin_moments_μB": {"Mn": 3.84}, "net_spin_moment_μB_per_formula_unit": 4.0}, "list_of_orders": [{"order": "parallel spins", "energy_meV_per_magnetic_atom": 0}, {"order": "spins opposed in none of the Mn–Mn pairs at 5.34 Å and all at 7.90 Å", "energy_meV_per_magnetic_atom": 9.8}, {"order": "spins opposed in half of the Mn–Mn pairs at 5.34 Å and none at 7.90 Å", "energy_meV_per_magnetic_atom": 22}, {"order": "spins opposed in half of the Mn–Mn pairs at 5.34 Å and all at 7.90 Å", "energy_meV_per_magnetic_atom": 26}, {"order": "spins opposed in all of the Mn–Mn pairs at 5.34 Å and none at 7.90 Å", "energy_meV_per_magnetic_atom": 41}]}, "ground_state": {"method": "r²SCAN", "program": "dft", "energy_above_hull_meV_per_atom": 102}, "notes_on_the_results": {"notes": ["By their coarse meshes of k-points, the list's energies can be several meV off.", "The polarisation is averaged over about 0.1 eV, and is negative since it favours the minority spin.", "This is the lowest state found from 18 collinear starts. The list's distances and energies, per Mn, are from rougher runs with fewer k-points, on the structure relaxed from parallel spins. With the two compared states relaxed and with the full k-points, the best other state lies 9.0 meV per Mn higher. The list leaves out further states, from +42 up.", "The ground state's Fermi level lies about 0.3 eV above a gap of about 0.6 eV, with 1 electron between them for every 12 atoms. It is a half-metal, with its gap in the majority spin."]}}